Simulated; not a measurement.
{"formula": "La3Al3Si2", "space_group": "Cmcm", "property": "relaxed structure and formation energy", "method": {"name": "r²SCAN", "program": "dft", "known_error": "On alloys and other crystals with few anions or none in our tests, it missed measured formation enthalpies by 0.05 eV per atom and volumes by 1.5% on average. Its competing phases and elements may have used any of our builds. Put on one zero, their energies agreed within 0.13 meV per atom in nine of ten, but about one magnetic run in fifty ended in another state."}, "notes": ["A learned potential took the relaxation's first steps, and DFT finished it. No distortion of lower symmetry was looked for, except any that an order of spins or orbitals brings, so the crystal may be unstable against one.", "The hull is built from a list of measured and predicted phases of these elements, in the same method. Most of those were relaxed by a learned potential and then loosely by DFT, which in a few left the potential's cell as it was.", "The states at the Fermi level are averaged over about 0.1 eV.", "A label such as La1 counts that element's sites, in the structure's order.", "The formation energy is relative to double hcp La, fcc Al and diamond Si.", "Our list of phases has no other structure of this formula, so none was compared."], "values": {"formation_energy_eV_per_atom": -0.635, "energy_above_hull_meV_per_atom": 60, "cohesive_energy_eV_per_atom": 4.62, "band_gap_eV": 0.0, "states_at_fermi_level_per_eV_per_atom": 0.6, "unenhanced_sommerfeld_coefficient_mJ_per_K2_per_mol_of_atoms": 1.43, "density_g_per_cm3": 4.59, "volume_Å3_per_atom": 25.04, "magnetic_order": "none", "dimensions_of_bonding": 3, "is_polar": false, "nearest_neighbours_Å": {"Al–Si": 2.48, "La–Al": 3.12, "La–Si": 3.15}, "neighbours": {"La1": "5 Al (2 at 3.12, 1 at 3.25 and 2 at 3.36 Å), 4 Si at 3.15 Å and 6 La (4 at 4.12 and 2 at 4.18 Å)", "La2": "4 Si (2 at 3.23, 1 at 3.43 and 1 at 3.50 Å), 7 Al (1 at 3.33, 4 at 3.36 and 2 at 3.46 Å) and 7 La at 4.12 to 4.36 Å", "Al1": "2 Si at 2.63 Å (107° apart) and 7 La (1 at 3.25, 2 at 3.36 and 4 at 3.46 Å)", "Al2": "2 Si at 2.48 Å, 1 Al at 2.50 Å and 6 La (1 at 3.12, 1 at 3.33 and 4 at 3.36 Å)", "Si": "3 Al (2 at 2.48 and 1 at 2.63 Å) and 6 La at 3.15 to 3.50 Å"}, "lowest_mixture_of_other_formulas": [{"formula": "La3Al2Si2", "space_group": "Immm", "share_of_atoms": 0.438, "formation_energy_eV_per_atom": -0.718, "structure_is_by_analogy": true}, {"formula": "LaAlSi", "space_group": "I4_1md", "share_of_atoms": 0.375, "formation_energy_eV_per_atom": -0.745, "structure_is_from": "the Materials Project"}, {"formula": "LaAl2", "space_group": "Fd-3m", "share_of_atoms": 0.188, "formation_energy_eV_per_atom": -0.541, "structure_is_from": "the Materials Project"}], "energy_above_that_mixture_meV_per_atom": 60}, "structure": {"cell": {"a": 4.177, "b": 11.755, "c": 16.318}, "sites": [["La", "4c", 0, 0.0509, 0.25], ["La", "8f", 0, 0.3472, 0.0894], ["Al", "4c", 0, 0.7747, 0.25], ["Al", "8f", 0, 0.0672, 0.0593], ["Si", "8f", 0, 0.3584, 0.6207]], "relaxed_in": "r²SCAN", "before_relaxation": {"source": "a calculated one from the Alexandria database", "space_group": "Cmcm", "cell": {"a": 4.183, "b": 11.681, "c": 16.263}, "sites": [["La", "4c", 0, 0.0551, 0.25], ["La", "8f", 0, 0.3491, 0.0905], ["Al", "4c", 0, 0.7794, 0.25], ["Al", "8f", 0, 0.0691, 0.0586], ["Si", "8f", 0, 0.3563, 0.6208]]}}, "notes_on_the_results": {"notes": ["The relaxed crystal is itself among the listed phases, one from Alexandria.", "No lower state came from starting with parallel or opposed spins."]}, "run_times": {"relaxation_and_ground_state": ["The learned potential PET-MAD, first guess at the structure, which DFT may not use (16 atoms): 18 s on 4 vCPUs (Intel Xeon).", "r²SCAN single point, 2 runs (16 atoms): 15 s (96 k-points, light settings) and 27 s (24 k-points, spin-polarised) on 4 vCPUs (AMD EPYC).", "r²SCAN single point, 9 runs: from 10 s (16 atoms, 96 k-points, spin-polarised, light settings) to 29 s (32 atoms, 48 k-points, spin-polarised, light settings) on 16 vCPUs (AMD EPYC), summing to 2.6 min.", "r²SCAN relaxation (16 atoms, 120 k-points, 6 steps): 19 s on 16 vCPUs (AMD EPYC).", "r²SCAN single point with band energies (16 atoms, 120 k-points, bands at 130 k-points): 22 s on 16 vCPUs (AMD EPYC).", "Together these used 57 vCPU-minutes."]}}